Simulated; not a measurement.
{"formula": "SrAl2S4", "space_group": "I422", "property": "band gap under pressure", "method": {"name": "r²SCAN, from cells of slightly less and more volume with the shape and atoms relaxed, at 0 K", "program": "dft", "known_error": "In our tests of r²SCAN on nine mostly stiff crystals without moments, the gap's dE/d ln V was on average 1.0 eV from the measured one and its dE/dP 7 meV per GPa, though a soft crystal's error per GPa can be many times that."}, "notes": ["The remaining notes are on the crystal's structure and ground state.", "The gap in r²SCAN is typically 20 to 30% too narrow, by our tests."], "caution": "Some of these results are doubtful; see the notes after them.", "structure": {"cell": {"a": 7.494, "c": 5.894}, "sites": [["Sr", "2a", 0, 0, 0], ["Al", "4c", 0, 0.5, 0], ["S", "8j", 0.1615, 0.6615, 0.25]], "relaxed_in": "r²SCAN", "starting_structure": "a calculated one from the Alexandria database"}, "values": {"gap_slope_with_pressure_meV_per_GPa": -9.1, "gap_slope_with_log_volume_eV": 0.35, "least_direct_gap_slope_with_log_volume_eV": 0.84, "hydrostatic_bulk_modulus_GPa": 37.9}, "ground_state": {"method": "r²SCAN", "program": "dft", "energy_above_hull_meV_per_atom": 27, "band_gap_eV": 4.34, "magnetic_order": "none"}, "notes_on_the_results": {"notes": ["With 2% less and more volume (steps of 0.02 in ln V), and the shape and atoms relaxed, the pressure changes by +0.79 and −0.72 GPa, which is a bulk modulus of 37.9 GPa. Each 1% of volume changes a by 0.42% and c by 0.16%.", "The r²SCAN gap changes by −8 meV when squeezed and by +6 meV when stretched, so dE/d ln V is 0.35 eV and dE/dP is −9.1 meV per GPa.", "The least direct gap changes by −18 meV when squeezed and by +15 meV when stretched, so its dE/d ln V is 0.84 eV and its dE/dP is −22.2 meV per GPa.", "A slope of under 1 eV in the volume is within the method's error, so even its sign is unsure.", "The remaining notes are on the crystal's structure and ground state.", "The crystal lies 27 meV per atom above another structure of this formula, one from the Materials Project in space group Fddd."]}, "run_times": {"this_property": ["r²SCAN relaxation in a fixed cell, 5 runs (7 atoms, 256 k-points): from 7 s to 15 s (both of those: 1 step) on 4 vCPUs, summing to 54 s.", "r²SCAN single point with band energies, 3 runs (7 atoms, 4×4×4 k-mesh, bands at 39 k-points): 6 to 13 s each on 4 vCPUs, summing to 32 s.", "Together these used 5.7 vCPU-minutes."]}}